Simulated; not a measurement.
{"formula": "Fe2Pt8In", "space_group": "C2/m", "property": "Bader charges", "method": {"name": "r²SCAN, with Bader's analysis of the density", "program": "our DFT code", "known_error": "In our tests on over 100 crystals, our DFT code's and VASP's mean charges of an element differed by 0.01 e in the median, and by about 0.3 e at most, in perchlorates, where our DFT code's match a calculation with all the electrons."}, "notes": ["Sites are numbered by element in the order of the structure's list, and are given only where an element's atoms differ by 0.05 e or more.", "A Bader charge is not an oxidation state: in a salt it's usually smaller, and in an alloy it also counts how the atoms share the space.", "Our own script averages the atoms' charges, and gives any maximum of the density on a bond between two like atoms of a non-metal or metalloid to those atoms.", "Electrons between the atoms, as in an electride, count as an atom's unless the density has a maximum there.", "The values leave out spin–orbit coupling.", "The remaining notes are on the crystal's structure and ground state.", "r²SCAN puts the magnetic metals Cr, Fe and Co too low in energy beside many of their compounds, so one that has been made can seem unstable, most of all where that element is among its competing phases.", "r²SCAN can give a metal moments that are too large, or that the real one lacks, and can choose the wrong order."], "structure": {"cell": {"a": 14.066, "b": 3.961, "c": 6.268, "beta": 106.1}, "sites": [["Fe", "4i", 0.2752, 0, 0.3505], ["Pt", "4i", 0.1008, 0, 0.4647], ["Pt", "4i", 0.1828, 0, 0.9198], ["Pt", "4i", 0.3526, 0, 0.7913], ["Pt", "4i", 0.4523, 0, 0.2782], ["In", "2a", 0, 0, 0]], "relaxed_in": "r²SCAN", "starting_structure": "a calculated one from the Alexandria database"}, "values": {"mean_charges_e": {"Fe": 0.98, "Pt": -0.38, "In": 1.08}, "charges_of_unlike_sites_e": {"Pt1": -0.38, "Pt2": -0.35, "Pt3": -0.46, "Pt4": -0.33}, "mean_basin_volumes_Å3": {"Fe": 9.6, "Pt": 16.9, "In": 13.1}}, "ground_state": {"method": "r²SCAN", "program": "our DFT code", "energy_above_hull_meV_per_atom": 55, "magnetic_order": "ferromagnetic"}, "run_times": {"this_property": ["Our DFT code, r²SCAN single point with Bader charges (11 atoms, 640 k-points, spin-polarised): 2.0 min on 16 vCPUs (AMD EPYC)."]}}